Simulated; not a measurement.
{"formula": "KZnF3", "space_group": "Pm-3m", "property": "relaxed structure and ground state", "method": {"name": "vdW-DF2", "program": "VASP 6.6.1", "in_general": "The crystal is relaxed with density functional theory in VASP, a plane-wave PAW code, using vdW-DF2, a nonlocal van der Waals functional, with spin. DFT starts from a learned potential's guess (PET-MAD or PET-OMat) where that lies near the starting structure, and from the starting structure too where the guess goes far. A few collinear magnetic orders are tried wherever a moment survives, and the relaxation keeps the starting symmetry unless such an order lowers it. All this is at 0 K, for perfectly ordered crystals, without zero-point energy, spin–orbit coupling or a Hubbard U. VASP gives the energies, forces and stresses, and our own optimiser moves the atoms and the cell, with the stress corrected for the finite cutoff."}, "values": {"volume_Å3_per_atom": 14.41, "density_g_per_cm3": 3.72, "formation_energy_eV_per_atom": -2.818, "band_gap_eV": 3.63, "least_direct_gap_eV": 4.99, "magnetic_order": "none"}, "structure": {"cell": {"a": 4.161}, "sites": [["K", "1a", 0, 0, 0], ["Zn", "1b", 0.5, 0.5, 0.5], ["F", "3c", 0, 0.5, 0.5]], "relaxed_in": "vdW-DF2", "starting_structure": "a measured one from the Crystallography Open Database", "before_relaxation": {"space_group": "Pm-3m", "cell": {"a": 4.05}, "sites": [["K", "1a", 0, 0, 0], ["Zn", "1b", 0.5, 0.5, 0.5], ["F", "3c", 0, 0.5, 0.5]]}}, "measured": ["Measured at an unlisted temperature: a = 4.050 Å (Wyckoff, The Structure of Crystals, second edition, 1931; COD 5910077). Cells that old were often given in kX units, and so may be 0.2% too short. The relaxed volume is 8.4% larger."], "notes_on_the_results": {"notes": ["Relaxed KZnF₃: space group Pm-3m, 5 atoms in the primitive cell, 14.41 Å³ per atom, 3.72 g/cm³", "Neighbours: K has 12 F at 2.94 Å [KF₁₂ cuboctahedron]. Zn has 6 F at 2.08 Å [ZnF₆ octahedron]. F has 2 Zn at 2.08 Å (180° apart) and 4 K at 2.94 Å. The shortest K–Zn distance is 3.60 Å.", "Formation energy: −2.818 eV per atom, from bcc K (space group Im-3m), hcp Zn (space group P6_3/mmc) and F₂ molecules.", "Magnetism: no moments survive from a start with parallel spins.", "Band gap (vdW-DF2): 3.63 eV, indirect, from R to Γ. The least direct gap is 4.99 eV, at Γ."]}, "run_times": {"this_calculation": ["VASP, vdW-DF2 single point, 2 runs (5 atoms): 15 s (256 k-points) and 18 s (54 k-points, spin-polarised, light settings) on 16 vCPUs (AMD EPYC).", "The learned potential PET-OMat, finite-difference Hessian to precondition DFT's relaxation (5 atoms): 14 s on 4 vCPUs (AMD EPYC).", "VASP, vdW-DF2 relaxation (5 atoms, 54 k-points, 3 steps): 20 s on 16 vCPUs (Intel Xeon).", "VASP, vdW-DF2 single point with band energies (5 atoms, 128 k-points, bands at 52 k-points): 24 s on 16 vCPUs (AMD EPYC).", "Together these used 21 vCPU-minutes."]}}